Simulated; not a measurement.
{"formula": "Gd2CuO4", "space_group": "I4/mmm", "property": "the electronic and static permittivities, Born charges and optical vibrations at Γ", "method": {"name": "the dielectric response, starting from the crystal as relaxed in HSEsol", "program": "our DFT code", "in_general": "Perturbation theory gives the electronic permittivity and, except in most magnets, the Born charges. Where it can't take the ground state's functional, another stands in. Harmonic vibrations give the ions' part. Against measurements, r²SCAN's electronic permittivity was typically 5% off (HSE06's 2%), at worst 31% high or 66% low, and the top frequency 3%. Across 120 crystals, r²SCAN's static permittivity was typically 4% off below 20, and 21% above. Our DFT code gives the electrons' response and force constants. A repeat uses VASP. Our own scripts take slopes where runs give only forces or Berry phases, impose symmetry and sum rules, find the modes, and apply Gonze and Lee's formulas."}, "values": {"electronic_permittivity": null, "static_permittivity": null, "refractive_index": null, "birefringence": null, "lowest_optical_vibration_at_Γ_in_cm⁻¹": null, "highest_vibration_at_Γ_without_the_longitudinal_shift_in_cm⁻¹": null, "highest_vibration_at_Γ_with_the_longitudinal_shift_in_cm⁻¹": null}, "structure": {"cell": {"a": 3.851, "c": 11.732}, "sites": [["Gd", "4e", 0, 0, 0.3502], ["Cu", "2a", 0, 0, 0], ["O", "4c", 0, 0.5, 0], ["O", "4d", 0, 0.5, 0.25]], "relaxed_in": "HSEsol", "starting_structure": "a calculated one from the Materials Project"}, "notes_on_the_results": {"notes": ["Permittivity: no result. In HSEsol the crystal doesn't keep its magnetic order."]}, "run_times": {"this_calculation": ["Our DFT code, HSEsol single point (14 atoms, 48 k-points, spin-polarised): 2.3 min on 16 vCPUs (AMD EPYC)."]}}